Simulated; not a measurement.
{"formula": "TiGe2O6", "space_group": "C2/c", "property": "point defect", "of": {"defect": "Ge on Ti's site"}, "method": {"name": "HSE06 supercell at one k-point, with the atoms held where r²SCAN left them after a search in PBEsol, and corrected for its size", "program": "VASP 6.6.1, with our DFT code for the band gap and the permittivities, and pydefect 0.10.1 for the correction", "known_error": "This sort of defect wasn't checked systematically, but donors' levels deeper than 0.1 eV were 0.3 eV from measured ones on average, and anion vacancies' 0.5 eV; it binds localised holes less deeply than our study in r²SCAN, by up to 2 eV in the widest gaps."}, "notes": ["Charges from +2 to −2 were calculated, in a supercell of 72 atoms whose images lie 10.0 Å apart. There, at one mean-value k-point, away from Γ, VASP relaxed 19 defect structures with PBEsol, and then, with r²SCAN, the best at each charge that the defect held. A relaxation stops, often at its first step in the second functional, once it is predicted to gain under 4 meV more in the first or 8 meV in the second, and that gain is counted. One that runs out of steps may have up to 50 meV left. The size correction (after Kumagai and Oba) uses a static permittivity of 9.3 to 13.0 by axis.", "An electron that might trap itself beside it wasn't sought.", "The remaining notes are on the crystal's structure and ground state.", "In a wide-gap oxide of Ti, V, Nb, Ta, Mo or W, the gap in r²SCAN is typically 0 to 15% below the measured edge of absorption, by our tests."], "caution": "Some of these results are doubtful; see the notes after them.", "values": {"stable_charges": null, "transition_levels": null}, "structure": {"cell": {"a": 9.969, "b": 8.89, "c": 5.554, "beta": 109.84}, "sites": [["Ti", "4e", 0, 0.1019, 0.25], ["Ge", "8f", 0.2049, 0.4139, 0.2572], ["O", "8f", 0.1075, 0.0681, 0.6251], ["O", "8f", 0.1346, 0.5232, 0.4444], ["O", "8f", 0.1418, 0.23, 0.2448]], "relaxed_in": "r²SCAN", "starting_structure": "a calculated one from the Materials Project"}, "ground_state": {"method": "r²SCAN", "program": "our DFT code", "energy_above_hull_meV_per_atom": 51, "magnetic_order": "none"}, "notes_on_the_results": {"notes": ["VASP then ran HSE06 on four of the defect's structures and on the perfect cell, with the atoms held. Those are the states that were stable in r²SCAN or might become so, and the hybrid hasn't tested any other charge. The valence-band top is the perfect cell's highest level, moved by r²SCAN's step from its k-point to the true top, and the gap of 5.1 eV is HSE06's by our DFT code.", "Its levels in HSE06 aren't settled, since the study in r²SCAN, with self-interaction taken out, traps a hole on it, and the hybrid binds it less than that study does, and by under 0.6 eV if at all, on a structure from that study.", "Counting from the valence-band top, the study from r²SCAN's energies, in the same gap, has (+1/0) at 1.00 eV; (0/−2) unsettled at 5.02 eV. That study's energy at a charge of +1 isn't plain r²SCAN's, whose self-interaction tends to spread a carrier. The trapped hole's energy is taken from its orbital, as calculated in the same structure without that carrier. Not all of that study's levels are settled.", "These further numbers aren't settled. By HSE06's own states, at +2, +1, 0 and −2, the metastable (+1/0) lies 0.54 eV above the valence-band top, (+2/0) lies 0.54 eV above the valence-band top and (0/−2) lies 0.04 eV below the conduction-band bottom.", "The remaining notes are on the crystal's structure and ground state.", "The crystal's relaxation moved far from the starting structure."]}, "run_times": {"this_property": ["Our DFT code, r²SCAN single point (18 atoms, 36 k-points): 6 s on 4 vCPUs (AMD EPYC).", "Our DFT code, HSE06 single point with band energies (18 atoms, 30 k-points, bands at 3 k-points): 42 s on 16 vCPUs (AMD EPYC).", "Our DFT code, r²SCAN single point with band energies (18 atoms, 90 k-points, bands at 4 k-points): 39 s on 4 vCPUs (AMD EPYC 7R43).", "Our DFT code, r²SCAN DFPT Γ-point phonons, permittivity and Born charges with their ground state (18 atoms, 36 k-points, further k-points of its own for the field's response): 60 s on 16 vCPUs (Intel Xeon).", "pydefect, finite-size charge corrections, 25 runs: 2 to 4 s each on 4 vCPUs, summing to 64 s.", "Its runs, timed or not, include those on the perfect crystal, and the semilocal search for the defect's structures."]}}